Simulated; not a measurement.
{"series": "Cs through sheets with O in place of one chalcogen of the upper face", "what_changes": "the sheet", "about": "These values are gathered from the members' own records, and the series may have further members that aren't given here. A pair of members is compared in the methods that have both. The methods disagree on it if two put it in opposite orders, each by more than any stated margin, and it's otherwise too close to tell if one is within that margin. Signs are counted likewise. A percentage is null where the mean size is within the margin. Agreement between methods doesn't show that they're right.", "quantities": [{"quantity": "the barrier for one neutral atom to pass through, from where it lands on the upper face (0 where it falls into the opening; a low one can hide a deep trap, as it leaves out the energy to get away), in eV", "methods_and_checks": ["Plane-wave PAW DFT in our DFT code, on a neutral, free-standing sheet. r²SCAN+rVV10 (in TaS₂ and NbS₂, rev-vdW-DF2) relaxed the minima and paths, which the learned potential PET-MAD-S 1.6 proposed, and the other functionals are single points at its structures. The barriers are unchecked, as we found no measured one for a metal's passage through a known opening. Against related measurements, mostly on supported sheets or bulk crystals, r²SCAN+rVV10 missed two of our marks. Taking a top under the free atom's energy plus 0.3 eV as passable, it gave 4 of 5 reported outcomes (3 of them inferred with DFT's help), but not the only one that was blocked, Au at bilayer silica. For K on graphene it gave a binding 46% (0.46 eV) stronger, and a height just over 7% lower, than those on graphite, against marks of 25% and 7%. It met our marks on 6 bond lengths in graphene's holes (1.2% off on average; 4 are EXAFS fits of N-doped carbon powders) and on adatoms' sites and magnetism (5 of 6 right, but not Co's site). The search can miss a lower path or minimum. A second one, with other random starts and twice the effort, moved 5 of 58 random cases' barriers by over 0.1 eV: one down by 0.4 eV (53%), and four up by 8 to 14%. Another learned potential led DFT to a barrier over 0.1 eV lower in 2 of 27 (by 4 to 5%), and to such a deeper minimum in 1 of 28 (by 7% of its binding). Cells about twice as large moved 10 barriers by 0.05 eV on average (1.5% of their mean, but 45% of the smallest), and their binding energies by up to 7%, though the cases that depend most on the k-mesh weren't among them. In 4 cases VASP, on the same structures, differed by up to 0.02 eV in the barrier (at most 8%) and up to 0.13 eV in the binding energy (29% of that one)."], "members": [{"member": "monolayer 1H-MoSe₂", "r²SCAN+rVV10": 10.26, "HSE06+rVV10": 9.26, "rev-vdW-DF2": 9.92, "RPBE": 10.4}, {"member": "monolayer 1H-MoS₂", "r²SCAN+rVV10": 13.55, "HSE06+rVV10": 12.54, "rev-vdW-DF2": 13.03, "RPBE": 13.65}, {"member": "monolayer 1H-MoTe₂", "r²SCAN+rVV10": 7.1, "HSE06+rVV10": 6.62, "rev-vdW-DF2": 6.83, "RPBE": 6.88}, {"member": "monolayer 1H-TaS₂", "rev-vdW-DF2": 8.82, "r²SCAN+rVV10": 9.26, "RPBE": 8.66}, {"member": "monolayer 1H-WSe₂", "r²SCAN+rVV10": 10.92, "HSE06+rVV10": 10.2, "rev-vdW-DF2": 10.58, "RPBE": 11.1}, {"member": "monolayer 1H-WS₂", "r²SCAN+rVV10": 14.66, "HSE06+rVV10": 13.96, "rev-vdW-DF2": 14.18, "RPBE": 14.87}], "agreement": {"margin": 0.1, "all methods": {"on_each_member's_sign": {"agree": 6, "disagree": 0}, "on_each_pair's_order": {"agree": 15, "disagree": 0}}, "rev-vdW-DF2 against r²SCAN+rVV10": {"on_each_member's_sign": {"agree": 6, "disagree": 0}, "on_each_pair's_order": {"agree": 15, "disagree": 0}, "mean_difference": -0.398, "mean_absolute_difference_as_percent_of_the_mean_size": 3.6, "mean_absolute_difference_in_changes_between_members_as_percent_of_their_mean_size": 3.4}, "RPBE against r²SCAN+rVV10": {"on_each_member's_sign": {"agree": 6, "disagree": 0}, "on_each_pair's_order": {"agree": 15, "disagree": 0}, "mean_difference": -0.0317, "mean_absolute_difference_as_percent_of_the_mean_size": 2.2, "mean_absolute_difference_in_changes_between_members_as_percent_of_their_mean_size": 10.3}, "HSE06+rVV10 against r²SCAN+rVV10": {"on_each_member's_sign": {"agree": 5, "disagree": 0}, "on_each_pair's_order": {"agree": 10, "disagree": 0}, "mean_difference": -0.782, "mean_absolute_difference_as_percent_of_the_mean_size": 6.9, "mean_absolute_difference_in_changes_between_members_as_percent_of_their_mean_size": 7.4}}}, {"quantity": "the atom's binding energy in the deepest minimum that was found at the opening with the sheet's atoms in their places, from the free atom (positive where it binds), in eV", "methods_and_checks": ["Plane-wave PAW DFT in our DFT code, on a neutral, free-standing sheet. r²SCAN+rVV10 (in TaS₂ and NbS₂, rev-vdW-DF2) relaxed the minima and paths, which the learned potential PET-MAD-S 1.6 proposed, and the other functionals are single points at its structures. The barriers are unchecked, as we found no measured one for a metal's passage through a known opening. Against related measurements, mostly on supported sheets or bulk crystals, r²SCAN+rVV10 missed two of our marks. Taking a top under the free atom's energy plus 0.3 eV as passable, it gave 4 of 5 reported outcomes (3 of them inferred with DFT's help), but not the only one that was blocked, Au at bilayer silica. For K on graphene it gave a binding 46% (0.46 eV) stronger, and a height just over 7% lower, than those on graphite, against marks of 25% and 7%. It met our marks on 6 bond lengths in graphene's holes (1.2% off on average; 4 are EXAFS fits of N-doped carbon powders) and on adatoms' sites and magnetism (5 of 6 right, but not Co's site). The search can miss a lower path or minimum. A second one, with other random starts and twice the effort, moved 5 of 58 random cases' barriers by over 0.1 eV: one down by 0.4 eV (53%), and four up by 8 to 14%. Another learned potential led DFT to a barrier over 0.1 eV lower in 2 of 27 (by 4 to 5%), and to such a deeper minimum in 1 of 28 (by 7% of its binding). Cells about twice as large moved 10 barriers by 0.05 eV on average (1.5% of their mean, but 45% of the smallest), and their binding energies by up to 7%, though the cases that depend most on the k-mesh weren't among them. In 4 cases VASP, on the same structures, differed by up to 0.02 eV in the barrier (at most 8%) and up to 0.13 eV in the binding energy (29% of that one)."], "members": [{"member": "monolayer 1H-MoSe₂", "r²SCAN+rVV10": 2.51, "HSE06+rVV10": 2.5, "rev-vdW-DF2": 2.13, "RPBE": 1.47}, {"member": "monolayer 1H-MoS₂", "r²SCAN+rVV10": 2.7, "HSE06+rVV10": 2.69, "rev-vdW-DF2": 2.34, "RPBE": 1.74}, {"member": "monolayer 1H-MoTe₂", "r²SCAN+rVV10": 2.64, "HSE06+rVV10": 2.85, "rev-vdW-DF2": 2.23, "RPBE": 1.57}, {"member": "monolayer 1H-TaS₂", "rev-vdW-DF2": 3.93, "r²SCAN+rVV10": 4.17, "RPBE": 3.38}, {"member": "monolayer 1H-WSe₂", "r²SCAN+rVV10": 2.08, "HSE06+rVV10": 2.03, "rev-vdW-DF2": 1.72, "RPBE": 1.04}, {"member": "monolayer 1H-WS₂", "r²SCAN+rVV10": 2.22, "HSE06+rVV10": 2.15, "rev-vdW-DF2": 1.88, "RPBE": 1.25}], "agreement": {"margin": 0.1, "all methods": {"on_each_member's_sign": {"agree": 6, "disagree": 0}, "on_each_pair's_order": {"agree": 13, "disagree": 1, "too_close_to_tell": 1}}, "rev-vdW-DF2 against r²SCAN+rVV10": {"on_each_member's_sign": {"agree": 6, "disagree": 0}, "on_each_pair's_order": {"agree": 13, "disagree": 0, "too_close_to_tell": 2}, "mean_difference": -0.348, "mean_absolute_difference_as_percent_of_the_mean_size": 12.8, "mean_absolute_difference_in_changes_between_members_as_percent_of_their_mean_size": 8.1}, "RPBE against r²SCAN+rVV10": {"on_each_member's_sign": {"agree": 6, "disagree": 0}, "on_each_pair's_order": {"agree": 13, "disagree": 0, "too_close_to_tell": 2}, "mean_difference": -0.978, "mean_absolute_difference_as_percent_of_the_mean_size": 36.0, "mean_absolute_difference_in_changes_between_members_as_percent_of_their_mean_size": 14.2}, "HSE06+rVV10 against r²SCAN+rVV10": {"on_each_member's_sign": {"agree": 5, "disagree": 0}, "on_each_pair's_order": {"agree": 9, "disagree": 0, "too_close_to_tell": 1}, "mean_difference": 0.014, "mean_absolute_difference_as_percent_of_the_mean_size": 2.9, "mean_absolute_difference_in_changes_between_members_as_percent_of_their_mean_size": 36.1}}}]}